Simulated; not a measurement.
{"film": "amorphous In–Ga–Zn oxide (In:Ga:Zn = 2:3:1)", "defect": "one added H", "method": "Plane-wave PAW DFT in VASP 6.6.1, with the potentials In_d, Ga_d_GW, Zn, O and H, at 450 eV, in a periodic amorphous cell of about 72 metal atoms, made self-consistent at the one k-point (¼, ¼, ¼). Each run begins with a rough one in PBEsol, which in a charged cell gives a BRMIX warning, as it starts from neutral atoms. Every run is a single point at a structure that r²SCAN relaxed in our DFT code, in a cell that a learned potential had quenched. A defect's structure is a minimum from a search about one site. It needn't be the lowest there, nor its charge the stable one. The cell has one defect for about 100 O, and a uniform background cancels any charge. Its O are matched to the perfect film's by the least movement, which also names any vacant site, and a distance from the defect is from the nearest of that site and its H. r²SCAN and LAK are meta-GGAs, and HSE06 is a screened hybrid. A quadrupole coupling, as NMR sees it, is C_Q = eQV_zz/h, where V_zz is the largest principal value in size of the electric field gradient at the nucleus, with the atoms at rest and no spin. η is that tensor's asymmetry, from 0 to 1, and near 1 the sign of C_Q means little. Q is 2.85783 for ²H, −25.58 for ¹⁷O, 772 for ¹¹⁵In, 107 for ⁷¹Ga and 122 for ⁶⁷Zn, in mb (Pyykkö, Mol. Phys. 116, 1328, 2018), the last good to 8%. The cores are frozen, so their polarisation is left out. The atoms described are any H, any hydroxyl's O, the nearest metal to any H on metal and, where electrons are trapped, the nearby metal or pair of metals whose spheres gain most s electrons in r²SCAN. Beside an H, those must also match the metals that hold the electrons in our DFT code. If that leaves no O or no metal, the most changed one is added, which is that within 4 Å whose 1s level the defect moves most, up or down. In, Ga and Zn count as bonded to O within 2.65, 2.35 and 2.5 Å, and to H within 2.45, 2.2 and 2.25, and H to O within 1.3.", "film's_making": "The film is modelled by 8 cubic, periodic and stoichiometric cells of 174 atoms, with no surface and no hydrogen of their own. A learned potential cooled each from a melt, at 10 K/ps from 1,900 to 700 K, at no pressure. r²SCAN relaxed the cells to zero pressure, though a cube keeps a shear stress of about 1 GPa, and aged them: it put a vacancy (neutral, and +2) or a proton at each O, or a hydride beside each metal atom, relaxed, undid that and relaxed again, and kept any form that was over 0.04 eV lower with no O–O or metal–metal bond. A wider search can still find lower ones. A sputtered or ALD film isn't made so, and its structure may differ.", "known_errors": "Against PySCF's r²SCAN with all electrons in 11 small molecules, the gradients at In, Ga and Zn were on average 10 to 12% too small with the usual potentials, and 2 to 4% with semicore ones, which free the next s and p shells. With either they were about 4% too small at O, and 3% too large at H. In four cells of amorphous InGaZnO₄, semicore potentials raised In's by 10%, Ga's by 9% and Zn's by 4%. No value here is corrected for that. In five defects' cells with the usual potentials, a cutoff of 600 eV or four k-points moved an element's in r²SCAN by under 1% on average. No larger cell was tried, and no second code has repeated a film.", "lab_check": "Against seven measured couplings of Zn, Ga and O in crystalline oxides and hydroxides, r²SCAN's median miss was 20%, which misses our bar of 15%, LAK's 20% and HSE06's 18%. r²SCAN's were 20 to 26% too small at three Ga, 43% at the one Zn, and up to 17% too large at three O. With semicore potentials, which we tried afterwards, its median miss was 18%. We found none at In or H, or in a film.", "series": "Quadrupole couplings: added H atoms in amorphous In–Ga–Zn oxide (In:Ga:Zn = 2:3:1)", "cell": {"name": "cell 6, site 103", "atoms_with_no_defect": "In24 Ga36 Zn12 O102", "side_Å": 13.13, "film's_density_g/cm³": 5.81}, "charge": "+1", "hydrogen_is": "a hydroxyl", "atoms_within_4_Å_of_the_defect_or_described_below,_by_their_numbers_in_this_cell,_xyz_in_Å": "H 174: 0.00 0.00 0.00; O 139: -0.88 0.42 0.04; O 75: 1.80 -0.52 0.75; O 92: 1.06 0.80 -1.88; Ga 24: -1.53 -0.24 1.71; Ga 48: 2.45 0.04 -0.89; In 9: -0.12 2.44 -0.93; O 159: 0.03 -0.58 2.73; O 103: -1.80 -2.09 0.69; O 172: 1.28 2.57 0.63; In 13: 1.72 0.89 2.27; Ga 59: 0.09 -0.39 -2.96; In 8: 0.98 -2.28 1.88; In 1: -2.54 -1.60 -1.17; O 101: 0.65 -2.06 -2.40; O 80: -1.76 -0.46 -2.74; O 161: -1.74 1.46 2.49; O 98: -3.60 0.09 -0.37; O 122: -1.88 2.46 -2.00; O 77: 3.20 -1.52 -1.44; Ga 55: -3.30 1.70 -1.14; O 97: -1.03 3.71 0.91", "nuclei": [{"nucleus": "²H of atom 174", "is": "a hydroxyl's H", "neighbours_(and_how_many_O_each_metal_has)": "nearest O at 0.974 and 2.01 Å; its O has Ga at 1.91 Å (5 O), In at 2.37 Å (6 O)", "C_Q_MHz": {"r²SCAN": 0.267, "LAK": 0.266, "HSE06": 0.269}, "η": {"r²SCAN": 0.09, "LAK": 0.09, "HSE06": 0.09}}, {"nucleus": "¹⁷O of atom 139", "is": "a hydroxyl's O", "neighbours_(and_how_many_O_each_metal_has)": "Ga at 1.91 Å (5 O), In at 2.37 Å (6 O); H at 0.974 Å", "from_the_defect_Å": 0.97, "in_the_perfect_film": "Ga at 1.85 Å (5 O), Ga at 2.08 Å (5 O), In at 2.22 Å (6 O)", "moved_from_there_Å": 0.67, "in_the_perfect_film_in_r²SCAN": {"C_Q_MHz": -4.85, "η": 0.69}, "C_Q_MHz": {"r²SCAN": 6.19, "LAK": 6.15, "HSE06": 6.31}, "η": {"r²SCAN": 0.85, "LAK": 0.97, "HSE06": 0.82}}, {"nucleus": "⁷¹Ga of atom 55", "is": "the most changed metal within 4 Å", "neighbours": "O at 1.81, 1.83, 1.87 and 1.88 Å; nearest metal In at 2.93 Å", "from_the_defect_Å": 3.88, "in_the_perfect_film": "O at 1.83, 1.86, 1.88, 2.05 and 2.08 Å; nearest metal In at 3.01 Å", "moved_from_there_Å": 0.27, "in_the_perfect_film_in_r²SCAN": {"C_Q_MHz": -26.3, "η": 0.32}, "C_Q_MHz": {"r²SCAN": -23.5, "LAK": -23.5, "HSE06": -24.5}, "η": {"r²SCAN": 0.45, "LAK": 0.46, "HSE06": 0.46}}], "other_atoms_within_4_Å": {"columns": "the atom (and its neighbours), its distance from the defect in Å, C_Q in MHz in the perfect film in r²SCAN, the same here in r²SCAN, LAK and HSE06, and η here in r²SCAN", "rows": ["O 75 (In2Ga) 2.01 5.50 5.29 4.94 5.50 0.29", "O 92 (InGa2) 2.30 5.84 5.85 5.49 6.00 0.31", "Ga 24 (5 O) 2.31 -20.5 11.6 11.7 11.9 0.74", "Ga 48 (4 O) 2.61 8.8 9.1 9.1 9.3 0.44", "In 9 (6 O) 2.62 -305 -332 -331 -351 0.43", "O 159 (In2GaZn) 2.79 -1.60 1.64 1.61 1.64 0.85", "O 103 (InGa2) 2.84 5.19 5.23 4.90 5.46 0.29", "O 172 (In2GaZn) 2.94 -2.09 -2.29 -2.18 -2.38 0.83", "In 13 (6 O) 2.98 -296 -309 -307 -325 0.77", "Ga 59 (4 O) 2.99 7.3 8.1 8.1 8.4 0.96", "In 8 (5 O) 3.11 159 167 163 176 0.73", "In 1 (5 O) 3.22 162 167 165 176 0.87", "O 101 (InGa2) 3.23 4.22 4.16 3.77 4.38 0.58", "O 80 (InGa2) 3.29 5.42 5.48 5.14 5.68 0.28", "O 161 (InGa2) 3.38 4.94 5.49 5.26 5.62 0.38", "O 98 (In2Ga) 3.62 4.98 4.93 4.55 5.18 0.29", "O 122 (In2Ga) 3.69 4.69 5.46 5.10 5.67 0.33", "O 77 (Ga3) 3.82 5.10 5.08 4.65 5.28 0.39", "O 97 (InGa3) 3.96 2.68 2.36 2.31 2.36 0.33"]}, "run_times": ["r²SCAN ground state, with core levels and field gradients, in VASP, 2 runs (174 to 175 atoms): 623 to 650 s each on 16 vCPUs (AMD EPYC, Intel Xeon).", "LAK ground state, with core levels and field gradients, in VASP (175 atoms): 880 s on 16 vCPUs (AMD EPYC).", "HSE06 ground state, with core levels and field gradients, in VASP (175 atoms): 3,378 s on 16 vCPUs (AMD EPYC)."]}